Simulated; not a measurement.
{"formula": "KLaSiSe4", "space_group": "P2_1", "property": "dielectric response", "method": {"name": "r²SCAN perturbation theory for the field, and r²SCAN+rVV10 finite displacements for the vibrations, at 0 K", "program": "dft", "known_error": "In our tests against measurements, in r²SCAN, electronic permittivities of main-group and closed-shell compounds were typically 4% too high (65 crystals), and static ones under 20 were 4% off (85, mostly measured at room temperature)."}, "notes": ["The indices and the reflectance, at normal incidence, hold well below the gap and above the vibrations, and the polarisability is by Clausius and Mossotti's relation. A single permittivity is a mean over directions, and the single index and the reflectance follow from the mean electronic permittivity. The principal indices are listed lowest first, and the birefringence is their spread.", "Tensors have x along a and y in the plane of a and b, and a Born tensor is that of the atom at its site's listed position, with a row for each direction of the field. An element's sites are numbered in the structure's order.", "The listed frequencies are harmonic, at Γ and transverse, with each degenerate set given once. Stability away from Γ wasn't calculated.", "The static permittivity is for a cell that keeps its shape, so it leaves out any part from a piezoelectric strain.", "The remaining notes are on the crystal's structure and ground state.", "The gap in r²SCAN+rVV10 is typically 20 to 30% too narrow, by our tests."], "structure": {"cell": {"a": 6.812, "b": 6.967, "c": 8.915, "beta": 107.93}, "sites": [["K", "2a", 0.2325, 0, 0.4342], ["La", "2a", 0.2688, 0.0103, 0.947], ["Si", "2a", 0.2877, 0.4829, 0.1892], ["Se", "2a", 0.0922, 0.4814, 0.3506], ["Se", "2a", 0.099, 0.449, 0.9305], ["Se", "2a", 0.4769, 0.7411, 0.7611], ["Se", "2a", 0.4883, 0.75, 0.2269]], "relaxed_in": "r²SCAN+rVV10", "starting_structure": "a calculated one from the Materials Project"}, "values": {"static_permittivity": 10.6, "electronic_permittivity": 5.05, "ionic_permittivity": 5.51, "refractive_index": 2.25, "principal_refractive_indices": [2.063, 2.319, 2.352], "birefringence": 0.289, "reflectance_below_the_gap": 0.148, "electronic_polarisability_Å3_per_formula_unit": 27.6, "static_permittivity_tensor": [[11.4, 0, 0.03], [0, 13.4, 0], [0.03, 0, 6.87]], "electronic_permittivity_tensor": [[5.53, 0, -0.06], [0, 5.38, 0], [-0.06, 0, 4.26]], "born_charges_e": [{"site": "K", "mean": 1.37, "tensor": [[1.17, 0, -0.02], [0, 1.19, 0.01], [-0.09, -0.02, 1.75]]}, {"site": "La", "mean": 3.53, "tensor": [[4.55, 0, -0.1], [0.03, 3.78, -0.02], [0.16, 0.16, 2.28]]}, {"site": "Si", "mean": 2.15, "tensor": [[2.78, 0.07, -0.06], [0.03, 2.22, 0.31], [-0.43, 0.03, 1.45]]}, {"site": "Se1", "mean": -1.75, "tensor": [[-2.46, 0.07, 0.15], [0.08, -1.03, 0.03], [0.35, 0.08, -1.75]]}, {"site": "Se2", "mean": -1.84, "tensor": [[-2.26, 0.3, -0.17], [0.29, -1.82, -0.26], [-0.16, -0.14, -1.44]]}, {"site": "Se3", "mean": -1.71, "tensor": [[-1.87, 0.04, 0.02], [-0.01, -2.1, 0.18], [0.06, 0.07, -1.16]]}, {"site": "Se4", "mean": -1.76, "tensor": [[-1.92, -0.02, 0.17], [-0.05, -2.23, 0.24], [0.11, 0.16, -1.13]]}], "infrared_active_frequencies_cm-1": [52, 56, 58, 63, 66, 71, 73, 77, 83, 84, 94, 95, 97, 107, 108, 114, 116, 119, 124, 124, 127, 127, 131, 135, 140, 149, 153, 164, 168, 174, 183, 231, 232, 408, 409, 420, 428, 454, 454], "permittivity_that_each_adds": [1.5, 0.0, 0.01, 0.01, 0.03, 0.09, 0.04, 0.16, 0.02, 0.0, 0.01, 0.0, 0.01, 0.09, 0.02, 0.23, 0.81, 0.32, 0.67, 0.0, 0.07, 0.41, 0.01, 0.21, 0.05, 0.05, 0.11, 0.01, 0.16, 0.0, 0.07, 0.0, 0.01, 0.11, 0.01, 0.02, 0.05, 0.0, 0.14], "other_optical_frequencies_cm-1": [], "highest_polar_longitudinal_frequency_cm-1": 473}, "ground_state": {"method": "r²SCAN+rVV10", "program": "dft", "energy_above_hull_meV_per_atom": 0, "magnetic_order": "none"}, "notes_on_the_results": {"notes": ["Of the 5.51 that the ions add to the mean permittivity, 1.50 comes from the vibration at 52 cm⁻¹ (kinetic energy 74% Se and 21% La), 0.81 from that at 116 cm⁻¹ (47% Se and 41% La) and 0.67 from that at 124 cm⁻¹ (48% La and 43% Se). The polar vibrations' mean frequency, weighted by what each adds and taken over inverse squares, is 82 cm⁻¹.", "The lowest optical vibration's kinetic energy is 74% Se and 21% La, and the highest one's 85% Si and 15% Se."]}, "run_times": {"this_property": ["r²SCAN+rVV10 finite-difference Γ-point phonons with their ground state (14 atoms, 40 k-points): 3.6 min on 16 vCPUs (AMD EPYC).", "r²SCAN DFPT permittivity and Born charges with their ground state (14 atoms, 40 k-points, further k-points of its own for the field's response): 36 s on 16 vCPUs (AMD EPYC).", "Together these used 67 vCPU-minutes."]}}